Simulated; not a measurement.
{"formula": "Mg5Rh4Cu", "space_group": "P4/mmm", "property": "electric field gradients and quadrupole couplings", "method": {"name": "r²SCAN", "program": "dft", "known_error": "In our tests on 74 crystals, 83 quadrupole couplings of various elements lay typically 10% from the measured ones, and within 25% four times in five, though small ones can be far off."}, "notes": ["The gradients are for atoms at rest. Vzz is the tensor's principal value of largest size. A coupling is the size of eQVzz/h, for the isotope's tabulated quadrupole moment Q (Stone, IAEA, INDC(NDS)-0833, 2021). A site's number counts its element's sites in the structure's order."], "caution": "Some of these results are doubtful; see the notes after them.", "structure": {"cell": {"a": 3.125, "c": 15.166}, "sites": [["Mg", "1a", 0, 0, 0], ["Mg", "2g", 0, 0, 0.2005], ["Mg", "2g", 0, 0, 0.397], ["Rh", "2h", 0.5, 0.5, 0.1005], ["Rh", "2h", 0.5, 0.5, 0.3038], ["Cu", "1d", 0.5, 0.5, 0.5]], "relaxed_in": "r²SCAN", "starting_structure": "a calculated one from the Alexandria database"}, "values": {"sites": {"Mg1": {"Vzz_1e21_V_per_m2": 0.05, "asymmetry": 0.0, "isotope": "25Mg", "quadrupole_coupling_size_MHz": 0.253, "highest_NQR_line_MHz": 0.076}, "Mg2": {"Vzz_1e21_V_per_m2": -0.03}, "Mg3": {"Vzz_1e21_V_per_m2": 0.57, "asymmetry": 0.0, "isotope": "25Mg", "quadrupole_coupling_size_MHz": 2.75, "highest_NQR_line_MHz": 0.825}, "Rh1": {"Vzz_1e21_V_per_m2": null}, "Rh2": {"Vzz_1e21_V_per_m2": 1.51, "asymmetry": 0.0}, "Cu": {"Vzz_1e21_V_per_m2": -3.52, "asymmetry": 0.0, "Vzz_axis": "along c (towards a neighbouring Rh)", "isotope": "63Cu", "quadrupole_coupling_size_MHz": 18.7, "highest_NQR_line_MHz": 9.36}}}, "ground_state": {"method": "r²SCAN", "program": "dft", "energy_above_hull_meV_per_atom": 24, "magnetic_order": "none"}, "notes_on_the_results": {"notes": ["In 10²¹ V/m², Vzz comes out as −0.44 (asymmetry 0.00) at Rh1. That isn't given as a value, since it changes much with the k-points.", "By Löwdin's projections, Cu's d orbitals hold 9.85 electrons, and dxy + dx²−y² − (dxz + dyz)/2 − dz² is +0.02, with z along the axis of Vzz. These counts move charge from anions to cations, so they compare only between sites with like neighbours, and to about 0.03 electron. A positive imbalance makes Vzz more positive, but uneven p orbitals, which aren't counted, often outweigh it.", "At Mg1, Mg2, Mg3 and Rh2, a coarser mesh of k-points may change the gradient by up to a quarter, or by 0.04 × 10²¹ V/m² where it is small.", "At Mg2 the asymmetry comes out as 0.00, and 25Mg's coupling and highest NQR line as 0.141 and 0.042 MHz. Only Vzz is given as a value, and it shows only that the gradient is near zero, since in a metal so small a one may be mostly the k-mesh's noise."]}, "run_times": {"this_property": ["r²SCAN single point with electric field gradients (10 atoms, 2,704 k-points): 17 s on 16 vCPUs (AMD EPYC).", "r²SCAN single point with electric field gradients (10 atoms, 1,200 k-points): 22 s on 4 vCPUs (AMD EPYC).", "r²SCAN single point (10 atoms, 576 k-points): 21 s on 4 vCPUs (AMD EPYC).", "Together these used 7.4 vCPU-minutes."]}}